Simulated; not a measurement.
{"formula": "Y6SnP3S2", "space_group": "C2/m", "property": "plasma frequency and Fermi velocity", "method": {"name": "r²SCAN", "program": "The DFT code and BoltzTraP2 26.3.1", "known_error": "In our tests on 28 metals, its plasma frequencies missed the measured ones by 13% in the median and were mostly too high, most of all in the magnets Fe and FeSn, at 1.7 and 2.6 times the measured."}, "notes": ["BoltzTraP2 interpolated the bands from 557 irreducible k-points. The sums over the Fermi surface are at 300 K, without spin–orbit coupling. The plasma frequency is Drude's, unscreened. All electrons are taken to have one mean free path λ, which isn't calculated. Correlations that make electrons heavier are left out."], "values": {"plasma_frequency_eV": 3.15, "rms_fermi_velocity_1e5_m_per_s": 5.85, "resistivity_times_mean_free_path_1e-16_ohm_m2": 31.5, "lowest_plasma_frequency_eV": 2.72, "highest_plasma_frequency_eV": 3.57, "resistivity_times_mean_free_path_along_best_axis_1e-16_ohm_m2": 24.0, "resistivity_times_mean_free_path_along_worst_axis_1e-16_ohm_m2": 41.6}, "structure": {"cell": {"a": 17.705, "b": 4.011, "c": 8.185, "beta": 103.45}, "sites": [["Y", "4i", 0.1654, 0, 0.5894], ["Y", "4i", 0.1726, 0, 0.0812], ["Y", "4i", 0.4996, 0, 0.2673], ["Sn", "2a", 0, 0, 0], ["P", "2c", 0, 0, 0.5], ["P", "4i", 0.3327, 0, 0.1696], ["S", "4i", 0.3297, 0, 0.6594]], "relaxed_in": "r²SCAN", "starting_structure": "a calculated one from the Alexandria database"}, "ground_state": {"method": "r²SCAN", "program": "dft", "energy_above_hull_meV_per_atom": 55, "magnetic_order": "none"}, "notes_on_the_results": {"notes": ["The plasma frequency is 3.57 eV along b, 3.10 at 19° from [101] and 2.72 at 23° from [10−1], with a root mean square of 3.15. On their own k-mesh, these sums have 0.26 states per eV and atom at the Fermi level.", "The resistivity times λ is 24.0 × 10⁻¹⁶ Ω m² along b, 33.8 at 23° from the normal to the ab plane and 41.6 along [10−1], with a harmonic mean of 31.5."]}, "run_times": {"this_property": ["r²SCAN single point with band energies, 5 runs (12 atoms, 160 k-points): from 12 s (bands at 85 k-points) to 24 s (bands at 320 k-points) on 16 vCPUs (AMD EPYC), summing to 91 s.", "BoltzTraP2, band interpolation and Boltzmann transport, 3 runs (12 atoms, 4 bands): from 3 s (85 irreducible k-points) to 4 s (557 irreducible k-points) on 4 vCPUs (AMD EPYC), summing to 11 s.", "Together these used 25 vCPU-minutes."]}}